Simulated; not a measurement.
{"formula": "CaAlSiN3", "space_group": "Cc", "property": "the gap in a hybrid that is tuned to an exact condition in this crystal", "method": {"name": "an optimally tuned hybrid, starting from the crystal as relaxed in r²SCAN", "program": "Our DFT code; Quantum ESPRESSO 7.5 and the patched development version 8.0dev_s227 for the tuning; Wannier90 4.0.3", "run_in": "an optimally tuned hybrid", "in_general": "It is a PBE-based variant of Wing et al.'s hybrid (arXiv:2012.03278). Exact exchange has a share 1/ε∞ at long range. At short range it is tuned until removing an electron from a valence Wannier function costs its level's depth. Elements beyond Ni bring spin–orbit coupling. On 16 simple solids' measured cells, ours missed measured gaps by 0.13 eV on average, 0.4 at worst, allowing for omitted zero-point motion. Quantum ESPRESSO gives the energies, Wannier90 the function, pydefect the images' term and our DFT code the bands. Our own scripts find the share and the function's level and spread, and take spin–orbit coupling and off-mesh edges from a simpler hybrid.", "caveats": ["With r²SCAN's permittivity in place of a hybrid's, this version's gaps lay 0.1 eV under the published method's on average in 16 solids, and 0.3 eV under at most.", "Al and Si are usually mixed on one site. Here they are ordered, in Cc."]}, "notes": ["The crystal as relaxed in r²SCAN was calculated, with no atom moved, in a hybrid based on PBE whose share of exact exchange changes smoothly with the distance between electrons, from one value to another, and is half-way at 1.3 Å. That distance, set by a range parameter of 0.2 per bohr, is held fixed. Quantum ESPRESSO and Wannier90 tuned the share, and our DFT code gave the bands.", "The share at short range was tuned on a Wannier function of the topmost isolated valence bands (9 per formula unit), the one whose mean level was highest in a first trial. Its centre is at N, and its spread is 1.54 Å²."], "structure": {"cell": {"a": 9.85, "b": 5.648, "c": 5.041, "beta": 90.12}, "sites": [["Ca", "4a", 0, 0.1874, 0], ["Al", "4a", 0.1765, 0.3407, 0.4675], ["Si", "4a", 0.3278, 0.1569, 0.9725], ["N", "4a", -0.0051, 0.2535, 0.5072], ["N", "4a", 0.2164, 0.3604, 0.1046], ["N", "4a", 0.2921, 0.1157, 0.6307]], "relaxed_in": "r²SCAN", "starting_structure": "a guess, made by putting its elements into the structure of NaSi2N3 from the Materials Project"}, "values": {"band_gap_by_the_optimally_tuned_hybrid_in_eV": 5.4, "excess_of_the_least_direct_gap_over_the_band_gap_by_the_optimally_tuned_hybrid_in_eV": 0.03, "tuned_share_of_exact_exchange_at_short_range_in_%": 25.9, "spread_of_the_Wannier_function_that_it's_tuned_on_in_Å²": 1.54}, "notes_on_the_results": {"notes": ["At long range the share is 22.7%, the inverse of the electronic permittivity, which by perturbation theory in r²SCAN is 4.40, the mean of the principal values 4.31, 4.39 and 4.49.", "In exact theory, taking an electron out of the highest filled level costs just that level's depth. A solid's bands are too spread out to show whether a hybrid obeys this, so it is asked of the function. In a cell of 72 atoms, with 0.50 eV added for the hole's periodic images, taking the electron out cost 0.03 eV more than the depth at a share of 25%, and 0.09 eV less than the depth at a share of 29%. A straight line through those gives the tuned share, 25.9%. An error of a tenth in the images' term would move that by 1.7 points.", "Band gap in the tuned hybrid, without spin–orbit coupling: 5.40 eV, indirect, from a point near k = (0, 0, 0.17) to Γ. At their nearest, the two edges' k-points lie 0.21 Å⁻¹ apart. The least direct gap is 5.43 eV, at Γ. Here k is in the reciprocal axes of the conventional cell."]}, "run_times": {"this_calculation": ["Our DFT code, r²SCAN DFPT permittivity and Born charges with their ground state (12 atoms, 72 k-points, further k-points of its own for the field's response): 9 s on 16 vCPUs (Intel Xeon).", "pydefect, image-charge correction: 4 s on 4 vCPUs (Intel Xeon).", "Our DFT code, PBE0 single point with band energies (12 atoms, 36 k-points, bands at 3 k-points): 17 s on 16 vCPUs (AMD EPYC).", "Our DFT code, range-separated hybrid single point (12 atoms, 36 k-points): 11 s on 16 vCPUs (AMD EPYC)."]}}